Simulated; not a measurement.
{"material": "amorphous SiO₂", "defect": "interstitial Co", "method": "These results are calculated by density functional theory, in the hybrid HSE06 unless a key names another functional. The film is modelled by 6 periodic cells, with no surface, which were chosen from 12 for a low energy, a wide gap and few dangling bonds. First the learned potential PET-MAD-S 1.6 quenched them from the melt at about 80 K/ps, with springs to keep hot anions from pairing. r²SCAN then aged each by keeping whichever of over 100 local disturbances lowered it, and r²SCAN+rVV10 relaxed it to zero stress. Plain r²SCAN then relaxed its atoms once more. Each site is a random hollow of a cell. The film only relaxes about the defect, and isn't melted or annealed with it, so an impurity that was there during growth may be bonded otherwise. The search can move the defect by a bond or more, and to another place at each charge. Our plane-wave PAW DFT code relaxed each charge at fixed volume and spin, first in r²SCAN (500 eV) from distorted starts and from the neighbouring charges' structures, and then in HSE06 (450 eV) from the best of those, at the k-point (¼, ¼, ¼), with Γ too for the band edges. Spin–orbit coupling and zero-point motion are left out. Charged cells have Kumagai and Oba's correction, and vertical levels that of Gake et al., both in our own code, with the film's dielectric constants from perturbation theory in r²SCAN, at Γ in one to three of its cells.", "known_error": "In our tests, mostly on vacancies, H and main-group guests in oxides and nitrides, a site's thermodynamic level in HSE06 moved by 0.05 eV in VASP at the same structures (root mean square), by 0.2 in a cell four times as large, and by 0.2 with 60% more starts, which moved a mean of six sites by 0.1. Most hardly moved, and a few by 1 eV or more. Those starts moved HSE06's vertical levels by 0.4 eV, and formation energies in both HSE06 and r²SCAN by 0.2, apart from two sites in Si₃N₄. Where we compared them, HSE06's gaps of such cells lay from about 1.5 eV under measured ones (SiO₂ and AlN) to about 1 over (Nb₂O₅), so whether a level near an edge is in a real film's gap isn't settled.", "check_against_measurements": "In HSE06, eleven vertical levels in amorphous oxides were 0.9 eV from measured absorption, photoemission and detrapping energies (root mean square), which misses our bar of 0.6, though an absorption also has the attraction that these leave out. The error in a change was 1.2 eV, against 2.1 for predicting none. HSE06's thermodynamic levels in two silicate glasses failed against redox potentials in melts: under 80% of pairs were in order, and changes were worse than predicting none. A melt compensates each charge and these cells don't, and the errors follow the defect's charge, by about 1 eV for each unit.", "warnings": ["Some of these results are doubtful; see the notes after them."], "definitions": "A level is the Fermi level at which two relaxed charges are equal in energy, whatever barrier lies between them. A vertical level keeps the atoms of its first charge, and has no attraction between electron and hole. Each method's edges are its own highest filled and lowest empty levels of the same cell with nothing added. They can be tail states, and they and the film's own traps can lie on the miscoordinated atoms that a fast quench leaves. U is the level at which a charge gains an electron less that at which it loses one. It is given only at sites where every carrier is on or beside the defect, and the spin on the Co changes in both steps with no bond between anions made or broken, so its mean needn't be the difference of the mean levels. A carrier counts as spread if under about half of it lies in a sphere of 15 atoms' volume. So small a cell can't hold a shallow, hydrogen-like state. A state with no unpaired electron is spin-restricted. Each method has its own state of each charge, which is the lowest that it found, except that one with a spread carrier has to be 0.7 eV lower to count, and one with a carrier trapped elsewhere 0.5 eV. Charges that weren't tried can be lower, as the film itself can trap further carriers. A bond is any contact within 0.45 Å of the covalent radii's sum that no third atom bridges at over 80°. Formation energies have the Fermi level at the method's own valence edge, and exchange atoms with fcc Co. They leave out what the glass itself gained, where undoing the defect shows a gain. If the Co held all the change, its formal valence would be the charge. An atom's spin or share is that in its Voronoi cell.", "charges_tried": ["+2", "+1", "0"], "charges_left_out_as_too_large_for_the_cell": ["+4", "+3"], "site": "6 of 6", "place_angstrom": [-0.06, 6.78, 4.27], "the_host_cells_atoms_by_number_of_bonds_in_r2scan": {"O": {"2": 72}, "Si": {"4": 36}}, "structure_before_relaxing_made_from_the_r2scan_host": {"lattice_angstrom": [[11.895, -0.315, -0.535], [-0.315, 11.763, -0.245], [-0.535, -0.245, 11.568]], "positions_angstrom": {"O1": [7.01, 2.31, 7.44], "O2": [3.79, 7.68, 5.48], "O3": [6.27, 6.72, 5.61], "O4": [5.13, 6.77, 0.76], "O5": [3.93, 9.84, 2.13], "O6": [6.2, 2.15, 0.77], "O7": [4.77, 0.91, 2.58], "O8": [8.99, 0.63, 6.83], "O9": [10.83, 5.07, 5.82], "O10": [11.4, 1.51, 8.77], "O11": [4.18, 3.23, 3.4], "O12": [0.66, 2.2, 5.0], "O13": [10.05, 10.08, 6.47], "O14": [0.04, 6.63, 8.41], "O15": [2.13, 10.5, 0.28], "O16": [8.41, 5.44, 6.81], "O17": [2.08, 1.24, 6.97], "O18": [3.14, 10.77, 6.29], "O19": [2.69, 3.73, 0.5], "O20": [10.22, 3.77, 8.01], "O21": [8.09, 3.7, -0.16], "O22": [11.34, 9.87, 0.41], "O23": [8.19, 1.07, -0.55], "O24": [7.39, 6.51, 1.95], "O25": [7.14, 1.1, 5.07], "O26": [2.71, 5.65, 10.67], "O27": [1.07, 5.8, 0.58], "O28": [11.13, 7.71, 5.82], "O29": [10.66, 0.18, 4.89], "O30": [2.34, 1.82, 2.39], "O31": [4.39, 5.68, 4.0], "O32": [10.57, 6.44, 10.13], "O33": [2.72, 7.92, 7.86], "O34": [10.15, 0.17, 10.63], "O35": [3.76, 1.35, 0.21], "O36": [8.92, 3.07, 5.81], "O37": [5.31, 3.92, 5.64], "O38": [3.78, 5.61, 7.1], "O39": [8.96, 4.37, 2.26], "O40": [5.44, 11.28, 0.52], "O41": [9.53, -0.34, 1.28], "O42": [0.64, 4.11, 9.96], "O43": [2.88, 8.02, 0.55], "O44": [6.59, 4.36, 3.34], "O45": [10.07, 8.13, 8.19], "O46": [5.7, 10.63, 5.77], "O47": [10.46, 4.79, 0.2], "O48": [4.04, 7.93, 10.1], "O49": [5.84, 2.22, 9.77], "O50": [2.49, 10.02, 9.41], "O51": [0.55, 3.34, 7.46], "O52": [8.44, 6.0, 4.28], "O53": [2.68, 3.6, 5.96], "O54": [6.37, 9.0, 1.28], "O55": [4.45, 3.1, 7.88], "O56": [3.46, 1.0, 4.77], "O57": [0.42, 8.62, 10.13], "O58": [10.0, 2.28, 0.91], "O59": [5.52, 7.82, 3.32], "O60": [1.1, 1.72, 0.12], "O61": [11.25, 7.17, 1.14], "O62": [8.12, 10.59, 4.76], "O63": [6.15, 10.86, 3.13], "O64": [8.51, 7.96, 6.07], "O65": [1.36, 9.08, 2.39], "O66": [5.13, 0.51, 7.88], "O67": [4.7, 9.65, 8.07], "O68": [0.16, 11.23, 9.79], "O69": [-0.16, 0.5, 3.05], "O70": [0.94, 11.39, 4.85], "O71": [10.65, 9.41, 2.6], "O72": [1.41, 6.48, 6.14], "Si73": [6.69, 2.12, 11.11], "Si74": [2.58, 0.16, 5.86], "Si75": [11.22, 7.31, 8.96], "Si76": [-0.22, 8.99, 2.05], "Si77": [2.59, 9.38, 1.37], "Si78": [11.45, 6.03, 0.0], "Si79": [4.05, 4.07, 6.67], "Si80": [5.48, 10.26, 1.8], "Si81": [9.93, 8.48, 6.62], "Si82": [5.12, 0.99, 1.01], "Si83": [1.14, 10.05, 10.3], "Si84": [6.65, 11.24, 4.6], "Si85": [9.39, 3.79, 0.82], "Si86": [8.01, 1.81, 6.27], "Si87": [10.57, 10.74, 1.59], "Si88": [7.88, 6.53, 5.71], "Si89": [9.61, 0.86, 0.18], "Si90": [4.62, 10.83, 6.95], "Si91": [1.51, 4.69, 11.2], "Si92": [9.32, 11.23, 5.64], "Si93": [5.01, 7.03, 4.63], "Si94": [6.11, 7.49, 1.82], "Si95": [2.91, 6.91, 6.63], "Si96": [7.85, 5.31, 2.94], "Si97": [2.47, 2.16, 0.8], "Si98": [-0.25, 3.35, 8.85], "Si99": [0.13, 0.71, 4.62], "Si100": [1.46, 2.62, 6.36], "Si101": [9.59, 4.33, 6.61], "Si102": [5.17, 4.27, 4.07], "Si103": [5.61, 2.02, 8.21], "Si104": [-0.3, 0.79, 10.53], "Si105": [3.52, 8.88, 8.88], "Si106": [3.64, 1.73, 3.36], "Si107": [3.45, 6.96, 11.27], "Si108": [-0.07, 6.61, 6.78], "Co109": [-0.06, 6.78, 4.27]}}, "gap_in_hse06_ev": 7.48, "gap_in_r2scan_ev": 6.37, "levels": [{"charges": "+2/+1", "above_valence_edge_in_hse06_ev": 2.6, "below_conduction_edge_in_hse06_ev": 4.88, "above_valence_edge_in_r2scan_ev": 1.55}, {"charges": "+1/0", "above_valence_edge_in_hse06_ev": 4.11, "below_conduction_edge_in_hse06_ev": 3.37, "above_valence_edge_in_r2scan_ev": 3.18}], "vertical_levels": [{"from_charge": "+2", "to_charge": "+1", "above_valence_edge_in_hse06_ev": 3.74, "below_conduction_edge_in_hse06_ev": 3.74}, {"from_charge": "+1", "to_charge": "+2", "above_valence_edge_in_hse06_ev": 1.52, "below_conduction_edge_in_hse06_ev": 5.96}, {"from_charge": "0", "to_charge": "+1", "above_valence_edge_in_hse06_ev": 2.03, "below_conduction_edge_in_hse06_ev": 5.45}], "u_by_charge_in_hse06_ev": {"+1": 1.51}, "states_in_hse06": [{"charge": "+2", "unpaired_electrons": 3, "carriers": "on or beside the defect", "lowest_of_the_charges_tried_at_fermi_levels": "below 2.60 eV", "formation_energy_in_r2scan_ev": -2.08, "correction_included_in_hse06_ev": 2.0, "bonds_of_the_added_Co": "O at 1.99, O at 2.10, O at 2.20, O at 2.31, O at 2.37 Å", "atoms_with_most_spin": [{"atom": "Co109", "spin": 2.81}], "unpaired_electrons_tried_in_either_method": [1, 3], "starts": {"HSE06": 1, "r²SCAN": 16}, "largest_force_ev_per_angstrom": 0.016, "relaxed_positions_of_atoms_that_moved_over_0.15_angstrom": {"O1": [7.01, 2.37, 7.19], "O6": [6.08, 2.12, 0.59], "O7": [4.79, 0.78, 2.51], "O10": [11.21, 1.58, 8.97], "O11": [4.64, 3.15, 3.28], "O13": [9.85, 10.07, 6.83], "O16": [8.39, 5.43, 6.61], "O18": [3.41, 10.83, 6.17], "O19": [2.85, 3.7, 0.3], "O21": [8.09, 3.68, 0.05], "O22": [11.21, 9.68, 0.53], "O25": [7.36, 1.02, 4.9], "O27": [1.15, 5.65, 0.64], "O28": [10.88, 7.8, 5.84], "O29": [10.98, -0.2, 5.12], "O30": [2.5, 2.02, 2.41], "O32": [10.7, 6.34, 10.23], "O33": [2.75, 8.05, 7.78], "O34": [10.18, 0.13, 10.91], "O35": [3.68, 1.21, 0.18], "O36": [9.02, 3.08, 5.68], "O39": [9.08, 4.53, 2.37], "O41": [9.45, -0.44, 1.43], "O44": [6.81, 4.62, 3.65], "O45": [9.87, 7.94, 8.37], "O46": [5.99, 10.65, 5.88], "O47": [10.54, 4.63, 0.25], "O49": [6.16, 2.37, 9.65], "O51": [0.45, 3.12, 7.48], "O52": [8.5, 6.53, 4.14], "O56": [3.63, 1.17, 4.78], "O57": [0.3, 8.72, 10.1], "O58": [9.92, 2.21, 1.18], "O60": [1.08, 1.82, 0.25], "O61": [11.28, 6.98, 1.25], "O62": [8.34, 10.47, 4.71], "O63": [6.21, 10.71, 3.16], "O69": [-0.2, 0.26, 3.16], "O70": [1.24, 11.34, 4.71], "O71": [10.52, 9.16, 2.69], "O72": [1.33, 6.71, 6.09], "Si74": [2.8, 0.2, 5.79], "Si76": [-0.22, 8.81, 2.09], "Si78": [11.54, 5.86, 0.07], "Si81": [9.77, 8.48, 6.9], "Si84": [6.8, 11.16, 4.57], "Si85": [9.42, 3.75, 0.97], "Si86": [8.08, 1.83, 6.13], "Si87": [10.47, 10.6, 1.67], "Si89": [9.58, 0.83, 0.37], "Si90": [4.81, 10.89, 6.98], "Si92": [9.41, 11.2, 5.77], "Si96": [7.94, 5.49, 2.92], "Si99": [0.28, 0.55, 4.68], "Si103": [5.72, 2.11, 8.14], "Si104": [-0.34, 0.85, 10.7], "Si106": [3.83, 1.78, 3.31], "Co109": [-2.48, 8.74, 4.71]}}, {"charge": "+1", "unpaired_electrons": 2, "carriers": "on or beside the defect", "lowest_of_the_charges_tried_at_fermi_levels": "above 2.60 eV and below 4.11 eV", "formation_energy_in_r2scan_ev": -0.53, "correction_included_in_hse06_ev": 0.58, "bonds_of_the_added_Co": "O at 2.01, O at 2.17, O at 2.33 Å", "atoms_with_most_spin": [{"atom": "Co109", "spin": 1.97}], "other_minima": [{"uncorrected_energy_over_this_in_hse06_ev": 0.2, "unpaired_electrons": 2}], "unpaired_electrons_tried_in_either_method": [0, 2, 4], "starts": {"HSE06": 2, "r²SCAN": 17}, "largest_force_ev_per_angstrom": 0.017, "relaxed_positions_of_atoms_that_moved_over_0.15_angstrom": {"O11": [4.39, 3.15, 3.37], "O13": [9.96, 10.1, 6.61], "O29": [10.74, 0.1, 5.0], "O44": [6.71, 4.46, 3.52], "O52": [8.51, 6.23, 4.22], "O69": [-0.18, 0.35, 3.12], "O71": [10.61, 9.24, 2.61], "Co109": [-2.23, 8.35, 4.45]}}, {"charge": "0", "unpaired_electrons": 3, "carriers": "on or beside the defect", "lowest_of_the_charges_tried_at_fermi_levels": "above 4.11 eV", "formation_energy_in_r2scan_ev": 2.64, "bonds_of_the_added_Co": "O at 1.86, O at 2.10, Si at 2.32 Å", "atoms_with_most_spin": [{"atom": "Co109", "spin": 2.66}, {"atom": "O71", "spin": 0.14, "from_the_added_atom_angstrom": 1.9, "bonds": "Si at 1.60, Co at 1.86 Å"}], "unpaired_electrons_tried_in_either_method": [1, 3], "starts": {"HSE06": 1, "r²SCAN": 22}, "largest_force_ev_per_angstrom": 0.031, "relaxed_positions_of_atoms_that_moved_over_0.15_angstrom": {"O1": [6.9, 2.44, 7.38], "O5": [4.08, 9.84, 1.98], "O8": [8.87, 0.71, 7.03], "O13": [9.87, 10.07, 6.78], "O19": [2.95, 3.66, 0.29], "O22": [11.23, 9.59, 1.06], "O23": [8.29, 1.12, -0.67], "O26": [2.84, 5.64, 10.56], "O27": [1.25, 5.62, 0.53], "O28": [10.98, 7.81, 5.89], "O29": [10.69, 0.2, 5.28], "O30": [2.43, 1.82, 2.26], "O32": [10.7, 6.27, 10.18], "O35": [3.91, 1.24, 0.15], "O40": [5.67, 11.31, 0.53], "O41": [9.47, -0.46, 1.13], "O42": [0.78, 4.09, 9.84], "O43": [2.98, 8.08, 0.35], "O45": [9.93, 7.96, 8.33], "O46": [5.58, 10.76, 5.73], "O47": [10.64, 4.64, 0.29], "O48": [4.16, 7.89, 9.95], "O54": [6.53, 8.98, 1.29], "O56": [3.37, 0.92, 4.67], "O60": [1.24, 1.76, -0.01], "O61": [11.55, 6.96, 1.19], "O62": [8.05, 10.62, 5.04], "O65": [1.65, 8.94, 2.42], "O69": [-0.5, 0.39, 3.26], "O71": [9.57, 9.72, 3.07], "O72": [1.32, 6.64, 6.08], "Si76": [0.02, 8.68, 2.49], "Si78": [11.64, 5.87, 0.04], "Si80": [5.64, 10.25, 1.78], "Si81": [9.75, 8.48, 6.83], "Si82": [5.27, 0.97, 1.0], "Si87": [10.22, 10.57, 1.88], "Si91": [1.69, 4.61, 11.07], "Si92": [9.22, 11.28, 5.91], "Si97": [2.63, 2.12, 0.67], "Si99": [-0.02, 0.67, 4.75], "Si107": [3.55, 6.97, 11.15], "Co109": [-1.19, 8.84, 4.46]}}], "notes_on_the_results": {"warnings": ["HSE06 often shares a hole between two O in silica, as at five of our six sites of Al there, where spin resonance finds it on one."]}}